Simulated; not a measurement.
{"film": "amorphous AlN", "guest": "V", "method": "Plane-wave PAW DFT in our DFT code, at Γ, in fixed periodic cells with one added atom of the guest. Many starts were proposed by a learned potential, and r²SCAN found every structure here, with a cutoff of 330 eV, coarse grids and a held total spin. Energies are single points at those structures, with a free spin and the program's search for lower electronic states, in r²SCAN, r²SCAN+rVV10 and PBEsol at 570 eV, and in HSE06 and DD-PBE0 at 510 eV. (The cutoffs are smooth, and the program's warnings quote their upper ends, 10% higher.) Another method may prefer another site, spin or path than r²SCAN's. DD-PBE0 is PBE0 with 1/ε∞ of exact exchange, here 0.23. A full shell with a wide gap was tested for a magnetic state only in r²SCAN. There is no spin–orbit coupling, and no thermal or zero-point term. A cell's highest filled and lowest empty Kohn–Sham levels are given where they lie at the guest, shifted for its images, which can put them outside the gap.", "cells": "The film is modelled by 6 periodic cells, with no surface, which were chosen from 12 for a low energy and a wide gap. First the learned potential PET-MAD-S 1.6 quenched them from the melt at a median rate of about 100 K/ps, with springs to keep hot anions from pairing. r²SCAN, in an earlier build of our DFT code, then aged each by keeping whichever of over 100 local disturbances lowered it, and r²SCAN+rVV10 relaxed it to zero stress. This record uses 3 of them.", "check_against_measurements": "We found no measured energy of solution or charge level to check these against. Ten ions' bonds in silica, two silicate glasses and As₂Se₃ were a mean of 3.7% from those in X-ray absorption, and mostly too long, which missed our mark of 3%. The measured ions have compensating charges nearby, which these lack, and six are in a glass of another composition.", "known_errors": "Cells scatter by a median 0.14 eV, and in 10 trials another seed's first search moved the stablest energy by a mean of 0.15 eV (each about 6% of a typical one), and at worst by 0.65 eV. In cells four times as large, 9 energies at charge +1 moved by a mean of 0.02 eV (about 1%), 16 at +2 by 0.10 eV (2%), and 10 at higher charges by 0.25 eV (5%), and at worst by 0.53 eV. About a tenth of charged sites have a potential that is centred away from the guest, and can be further off. VASP's r²SCAN, at the same structures, differed from 21 energies of solution by a mean of 0.04 eV (1.5%). A search twice as hard found a site over 0.1 eV lower for 16 of 81 charges, and ended that much higher for 3. Real films have rarer and deeper sites, and other defects, than a few small cells do, and their density may differ.", "film_alone": {"atoms_in_a_cell": {"Al": 54, "N": 54}, "density_g_per_cm3": 3.11, "r²SCAN_permittivity_at_Γ_as_a_median_of_three_cells": {"static": 9.71, "optical": 4.26}, "gap_at_Γ_eV": {"r²SCAN": 2.81, "r²SCAN+rVV10": 2.77, "PBEsol": 2.27, "HSE06": 3.54, "DD-PBE0": 4.12}}, "definitions": "An energy of solution is that of moving one atom from its own crystal (bcc V, relaxed in each semilocal method on a dense mesh), or from the vacuum, to the lowest site found in a cell. Any electrons go to or from the middle of that method's gap. A real contact sets another Fermi level, and each eV higher adds the charge × 1 eV, so a negative energy needn't mean that the metal dissolves. A charge is the whole cell's, and needn't be the guest's oxidation state. Its images are corrected by Kumagai and Oba's scheme. Charges from 0 to +4 were tried. A learned potential relaxed over 100 starts in a cell, in its voids and its bonds, and at each charge r²SCAN relaxed the lowest few and some others. In cell 3 r²SCAN also started from low sites found there for Ti. The guest replaces no atom, so a slow reaction with the film could end lower. A charge has values only if r²SCAN leaves no loose electron, hole or spin in the film in at least half of the cells, though the film's own bonds may take up or give a pair of electrons. A level under 0 or over the gap lies in a band. Two of the film's atoms count as bonded up to 0.33 Å over their covalent radii's sum, unless both are Si, Ge, B or P and they share two or more N, O or C neighbours. A bond is listed as broken or made only if their distance also changes by over 0.5 Å, and a metal's contacts with metals, Si or Ge aren't listed.", "stablest_charge_at_mid-gap": {"r²SCAN": "+1", "r²SCAN+rVV10": "+1", "PBEsol": "+1", "HSE06": "+2", "DD-PBE0": "+2"}, "its_mean_energy_of_solution_eV": {"from_its_crystal": {"r²SCAN": 1.28, "r²SCAN+rVV10": 1.19, "PBEsol": 1.5}, "from_the_free_atom": {"r²SCAN": -3.36, "r²SCAN+rVV10": -3.72, "PBEsol": -4.48, "HSE06": -3.37, "DD-PBE0": -3.4}}, "references'_moments_μB": {"the_free_atom": 5.0}, "mean_charge_levels_over_the_valence_edge_eV": {"r²SCAN": {"+4/+3": 0.04, "+3/+2": 0.82, "+2/+1": 1.34, "+1/0": 1.95}, "r²SCAN+rVV10": {"+4/+3": 0.04, "+3/+2": 0.81, "+2/+1": 1.35, "+1/0": 1.93}, "PBEsol": {"+4/+3": 0.21, "+3/+2": 0.7, "+2/+1": 1.11, "+1/0": 1.78}, "HSE06": {"+4/+3": 0.38, "+3/+2": 1.43, "+2/+1": 1.92, "+1/0": 2.55}, "DD-PBE0": {"+4/+3": 0.71, "+3/+2": 1.72, "+2/+1": 2.2, "+1/0": 2.84}}, "methods_agree_on": {"the_stablest_charge": false, "the_sign_from_its_crystal": true, "the_sign_from_the_free_atom": true}, "by_charge": {"0": {"mean_from_its_crystal_eV": {"r²SCAN": 1.83, "r²SCAN+rVV10": 1.73, "PBEsol": 2.14}, "mean_from_the_free_atom_eV": {"r²SCAN": -2.82, "r²SCAN+rVV10": -3.18, "PBEsol": -3.83, "HSE06": -2.44, "DD-PBE0": -2.48}, "r²SCAN_lowest_sites": {"cell 1": {"from_its_crystal_eV": 2.19, "film's_bonds_changed": {"broken": {"Al–N": 4}, "made": {"Al–N": 4}}, "neighbours_Å": "N 1.94, N 2.02, Al 2.65, Al 2.76, Al 3.20", "guest's_Bader_charge_e": 0.46, "cell's_moment_μB": 3.0, "guest's_Hirshfeld_moment_μB": 2.49, "highest_filled_level": {"over_the_film's_valence_edge_eV": 1.7, "share_on_the_guest": 0.75}, "lowest_empty_level": {"over_the_film's_valence_edge_eV": 2.7, "share_on_the_guest": 0.54}, "atoms_within_3.6_Å_of_the_guest_xyz": "N 1.80 -0.63 0.31; N -1.63 -0.07 1.18; Al 0.13 2.43 -1.05; Al 1.72 -0.26 2.10; Al -2.48 -1.20 -0.03; Al 0.64 -0.45 -2.65; N 0.41 -1.59 2.46; N -1.31 -2.68 -0.12; Al 2.21 -2.19 -0.69; Al 0.11 -2.97 1.20; Al -1.21 -0.80 2.88; N -2.76 -0.36 -1.69; N 1.14 -2.26 -2.24; N -1.67 2.63 -1.47; Al -2.36 1.32 2.15; Al -2.10 1.16 -2.50; Al 3.49 0.05 -0.05; N 2.32 1.54 2.23"}, "cell 2": {"from_its_crystal_eV": 1.73, "film's_bonds_changed": {"broken": {"Al–N": 8}, "made": {"Al–N": 5}}, "neighbours_Å": "N 1.95, N 2.13, N 2.14, N 2.17, N 2.37, Al 2.58", "guest's_Bader_charge_e": 1.25, "cell's_moment_μB": 3.0, "guest's_Hirshfeld_moment_μB": 1.93, "highest_filled_level": {"over_the_film's_valence_edge_eV": 1.53, "share_on_the_guest": 0.12}, "atoms_within_3.6_Å_of_the_guest_xyz": "N 1.09 -0.35 1.58; N -0.31 1.75 -1.17; N -0.78 -1.23 -1.57; N -1.94 0.18 0.96; N 1.96 -0.19 -1.31; Al -0.60 -0.75 2.38; Al -0.60 -2.51 -0.08; Al -2.40 -0.39 -0.97; Al 0.84 0.94 -2.31; Al 1.04 -1.69 -1.83; Al 1.60 1.47 1.66; Al 1.96 -1.93 1.11; N -0.09 2.40 1.91; N 1.19 -2.90 -0.41; Al -1.90 2.03 1.53; Al 1.09 2.96 -0.87; N 2.48 2.41 0.35; Al -2.00 2.55 -1.34"}, "cell 3": {"from_its_crystal_eV": 1.56, "film's_bonds_changed": {"broken": {"Al–N": 3}, "made": {"Al–N": 2}}, "neighbours_Å": "N 2.02, N 2.06, N 2.16, Al 2.49, Al 2.52, Al 3.01", "guest's_Bader_charge_e": 0.76, "cell's_moment_μB": 3.0, "guest's_Hirshfeld_moment_μB": 2.28, "highest_filled_level": {"over_the_film's_valence_edge_eV": 1.44, "share_on_the_guest": 0.62}, "atoms_within_3.6_Å_of_the_guest_xyz": "N -0.73 1.82 0.50; N 1.50 -1.34 -0.45; N 0.15 1.04 -1.89; Al -1.54 -1.59 -1.14; Al 1.28 -0.42 -2.13; Al 0.37 -2.73 0.08; Al 0.26 2.62 -0.94; Al -2.02 -1.53 1.63; Al 0.21 2.44 1.89; Al -2.47 1.50 1.14; Al -1.52 1.01 -2.62; N -0.42 -2.64 1.76; Al 2.99 -1.24 0.64; N -2.41 -0.57 -2.37; N -2.45 0.11 2.51; N 1.94 1.88 2.23; N -3.04 -1.78 0.09"}}}, "+1": {"mean_from_its_crystal_eV": {"r²SCAN": 1.28, "r²SCAN+rVV10": 1.19, "PBEsol": 1.5}, "mean_from_the_free_atom_eV": {"r²SCAN": -3.36, "r²SCAN+rVV10": -3.72, "PBEsol": -4.48, "HSE06": -3.22, "DD-PBE0": -3.26}, "r²SCAN_lowest_sites": {"cell 1": {"from_its_crystal_eV": 1.61, "charge_correction_in_that_eV": 0.15, "film's_bonds_changed": {"broken": {"Al–N": 2}, "made": {"Al–N": 2}}, "neighbours_Å": "N 1.75, N 2.02, N 2.31, Al 2.48, N 2.56, Al 2.71, Al 3.26", "guest's_Bader_charge_e": 1.23, "cell's_moment_μB": 2.0, "guest's_Hirshfeld_moment_μB": 1.76, "highest_filled_level": {"over_the_film's_valence_edge_eV": 0.67, "share_on_the_guest": 0.64}, "lowest_empty_level": {"over_the_film's_valence_edge_eV": 2.51, "share_on_the_guest": 0.39}, "atoms_within_3.6_Å_of_the_guest_xyz": "N 0.38 1.03 -1.37; N -1.76 0.40 0.89; N 0.30 -1.06 2.03; Al 1.68 0.33 1.80; N -1.37 -2.12 -0.43; Al 0.01 -2.56 0.87; Al -2.63 -0.67 -0.34; Al -1.34 -0.32 2.59; Al 0.57 0.02 -2.93; Al -0.02 2.86 -1.36; Al 3.22 0.42 -0.31; N 1.02 -1.84 -2.62; Al -0.63 -2.64 -2.18; N 1.61 -3.13 0.21; N -2.93 0.12 -2.00"}, "cell 2": {"from_its_crystal_eV": 1.2, "charge_correction_in_that_eV": 0.11, "film's_bonds_changed": {"broken": {"Al–N": 7}, "made": {"Al–N": 5}}, "neighbours_Å": "N 1.95, N 2.04, N 2.28, N 2.36, Al 2.72", "guest's_Bader_charge_e": 1.34, "cell's_moment_μB": 2.0, "guest's_Hirshfeld_moment_μB": 1.86, "highest_filled_level": {"over_the_film's_valence_edge_eV": 0.91, "share_on_the_guest": 0.19}, "lowest_empty_level": {"over_the_film's_valence_edge_eV": 2.29, "share_on_the_guest": 0.63}, "atoms_within_3.6_Å_of_the_guest_xyz": "N -0.48 -1.68 0.86; N 0.02 1.42 1.47; N 1.79 0.79 -1.16; N -1.24 1.34 -1.48; Al 0.49 1.85 -1.85; Al 0.12 -1.40 -2.33; Al -2.66 0.56 -0.58; Al 1.18 -2.39 1.16; Al -1.69 -1.02 2.14; N -2.58 0.55 1.27; Al 2.68 -0.84 -1.32; Al -0.88 -3.03 -0.45; Al -1.74 2.10 1.74; Al 1.08 2.85 1.28; N 2.71 -1.94 0.25; N 0.64 3.37 -0.59; Al -0.08 1.10 3.33; Al -1.31 3.22 -0.79"}, "cell 3": {"from_its_crystal_eV": 1.04, "charge_correction_in_that_eV": 0.19, "film's_bonds_changed": {"broken": {"Al–N": 11}, "made": {"Al–N": 9}}, "neighbours_Å": "N 1.86, N 1.95, N 2.09, N 2.26, N 2.49, Al 2.62", "guest's_Bader_charge_e": 1.54, "cell's_moment_μB": 2.0, "guest's_Hirshfeld_moment_μB": 1.67, "highest_filled_level": {"over_the_film's_valence_edge_eV": 0.9, "share_on_the_guest": 0.63}, "lowest_empty_level": {"over_the_film's_valence_edge_eV": 2.19, "share_on_the_guest": 0.65}, "atoms_within_3.6_Å_of_the_guest_xyz": "N 0.42 -1.79 0.29; N -1.55 -0.19 1.18; N -0.60 -0.11 -2.00; N 1.86 0.50 1.18; N -0.60 2.40 0.29; Al 2.17 -1.39 0.37; Al 1.39 2.22 0.14; Al 0.95 -1.15 -2.23; Al -1.57 1.53 1.74; Al -2.82 -0.60 -0.15; Al -0.99 -2.91 -0.02; Al 1.00 0.39 2.91; N 2.03 1.80 -1.54; N 2.56 -1.18 -1.44; Al -1.97 2.36 -0.94; Al -1.48 -1.46 2.55; Al -1.41 -1.83 -2.51; N -3.26 1.05 -0.89; N -2.48 -2.35 -1.12"}}}, "+2": {"mean_from_its_crystal_eV": {"r²SCAN": 1.35, "r²SCAN+rVV10": 1.23, "PBEsol": 1.52}, "mean_from_the_free_atom_eV": {"r²SCAN": -3.3, "r²SCAN+rVV10": -3.69, "PBEsol": -4.45, "HSE06": -3.37, "DD-PBE0": -3.4}, "r²SCAN_lowest_sites": {"cell 1": {"from_its_crystal_eV": 1.52, "charge_correction_in_that_eV": 0.73, "film's_bonds_changed": {"made": {"Al–N": 1}}, "neighbours_Å": "N 2.16, N 2.19, N 2.31, N 2.36, N 2.40, Al 2.55, Al 2.62, N 2.62", "guest's_Bader_charge_e": 1.26, "cell's_moment_μB": 3.0, "guest's_Hirshfeld_moment_μB": 2.43, "highest_filled_level": {"over_the_film's_valence_edge_eV": 0.47, "share_on_the_guest": 0.7}, "atoms_within_3.6_Å_of_the_guest_xyz": "N -0.71 -1.66 -1.18; N -1.97 -0.40 0.87; N 1.28 0.52 -1.85; N -1.20 2.03 -0.22; N 1.87 -1.48 0.22; Al 2.51 0.14 -0.43; Al 0.14 2.08 -1.59; N 2.03 1.44 0.84; Al 0.35 -2.64 0.06; Al -2.36 -0.86 -0.90; Al -1.93 1.39 1.33; Al 0.32 -1.07 -2.56; Al -0.81 -0.86 2.58; N -0.63 1.10 2.65; Al 0.88 2.11 2.28; N -0.55 -2.90 1.68; N -2.63 0.39 -2.25"}, "cell 2": {"from_its_crystal_eV": 0.98, "charge_correction_in_that_eV": 0.64, "film's_bonds_changed": {"broken": {"Al–N": 2}, "made": {"Al–N": 2}}, "neighbours_Å": "N 2.10, N 2.21, N 2.25, N 2.32, N 2.48, Al 2.63, N 2.69", "guest's_Bader_charge_e": 1.32, "cell's_moment_μB": 3.0, "guest's_Hirshfeld_moment_μB": 2.46, "highest_filled_level": {"over_the_film's_valence_edge_eV": 0.39, "share_on_the_guest": 0.78}, "atoms_within_3.6_Å_of_the_guest_xyz": "N -0.75 0.51 -1.90; N -1.60 0.92 1.20; N -1.25 -1.82 0.44; N 1.27 -1.60 -1.10; N 1.70 0.55 1.71; Al 1.63 1.98 0.61; N 1.98 1.43 -1.13; Al -0.21 -1.13 -2.43; Al 0.53 -2.74 0.19; Al -2.73 -0.66 0.39; Al 0.53 1.78 -2.28; Al 2.86 -0.31 -1.06; Al 1.84 -1.12 2.40; N 0.91 -2.62 1.96; Al -0.90 -2.33 2.31; Al -1.52 0.49 3.09; Al -0.71 2.76 2.07; Al -2.40 1.24 -2.27"}, "cell 3": {"from_its_crystal_eV": 1.54, "charge_correction_in_that_eV": 0.76, "film's_bonds_changed": {"broken": {"Al–N": 11}, "made": {"Al–N": 9}}, "neighbours_Å": "N 1.81, N 1.86, N 1.99, N 2.22, N 2.49, Al 2.66", "guest's_Bader_charge_e": 1.76, "cell's_moment_μB": 1.0, "guest's_Hirshfeld_moment_μB": 0.95, "lowest_empty_level": {"over_the_film's_valence_edge_eV": 0.86, "share_on_the_guest": 0.65}, "atoms_within_3.6_Å_of_the_guest_xyz": "N 0.43 -1.74 0.24; N -1.44 -0.17 1.17; N -0.54 -0.12 -1.91; N 1.82 0.49 1.17; N -0.57 2.40 0.31; Al 2.21 -1.38 0.39; Al 1.40 2.25 0.18; Al 1.00 -1.17 -2.20; Al -1.55 1.57 1.76; Al -2.80 -0.61 -0.16; N 2.00 1.77 -1.50; Al -0.97 -2.93 -0.01; Al 1.00 0.39 2.95; N 2.60 -1.19 -1.41; Al -1.95 2.39 -0.92; Al -1.46 -1.46 2.60; Al -1.38 -1.86 -2.49; N -3.22 1.06 -0.87; Al -0.48 1.26 -3.30; N -2.45 -2.35 -1.10"}}}, "+3": {"mean_from_its_crystal_eV": {"r²SCAN": 1.93, "r²SCAN+rVV10": 1.8, "PBEsol": 1.96}, "mean_from_the_free_atom_eV": {"r²SCAN": -2.71, "r²SCAN+rVV10": -3.12, "PBEsol": -4.02, "HSE06": -3.03, "DD-PBE0": -3.06}, "r²SCAN_lowest_sites": {"cell 1": {"from_its_crystal_eV": 2.04, "charge_correction_in_that_eV": 1.61, "film's_bonds_changed": {"broken": {"Al–N": 3}, "made": {"Al–N": 1}}, "neighbours_Å": "N 1.94, N 2.00, N 2.11, N 2.15, N 2.29, Al 2.52, Al 2.53, N 2.72", "guest's_Bader_charge_e": 1.6, "cell's_moment_μB": 2.0, "guest's_Hirshfeld_moment_μB": 1.65, "highest_filled_level": {"over_the_film's_valence_edge_eV": -0.23, "share_on_the_guest": 0.65}, "lowest_empty_level": {"over_the_film's_valence_edge_eV": 1.1, "share_on_the_guest": 0.71}, "atoms_within_3.6_Å_of_the_guest_xyz": "N 0.76 -1.49 -0.98; N -1.74 -0.47 -0.86; N 0.03 1.31 1.66; N 1.32 1.32 -1.08; N 0.07 -1.59 1.66; Al -1.51 -1.95 0.51; Al 0.26 2.51 0.19; Al 1.11 -0.08 2.32; Al 1.66 -2.05 0.55; N 2.47 -0.46 1.04; Al 1.56 -0.41 -2.22; N -1.48 2.57 -0.42; Al -2.69 1.15 -0.79; Al 2.85 1.12 0.10; Al -1.33 -0.79 -2.70; Al -0.01 -3.01 -1.65"}, "cell 2": {"from_its_crystal_eV": 1.38, "charge_correction_in_that_eV": 1.1, "film's_bonds_changed": {"broken": {"Al–N": 8}, "made": {"Al–N": 8}}, "neighbours_Å": "N 1.94, N 1.94, N 1.97, N 2.10, N 2.47", "guest's_Bader_charge_e": 1.62, "cell's_moment_μB": 2.0, "guest's_Hirshfeld_moment_μB": 1.67, "highest_filled_level": {"over_the_film's_valence_edge_eV": 0.19, "share_on_the_guest": 0.69}, "atoms_within_3.6_Å_of_the_guest_xyz": "N 1.03 -0.53 1.56; N -0.69 -1.28 -1.29; N -0.18 1.69 -1.01; N -1.81 0.00 1.06; N 2.08 -0.25 -1.31; Al 0.95 0.95 -2.21; Al -2.36 -0.61 -0.91; Al 1.08 -1.73 -1.75; Al -0.56 -0.83 2.53; Al 1.67 1.29 1.74; N 0.00 2.27 2.04; Al -1.81 1.91 1.63; Al 1.95 -2.10 1.17; Al 1.24 2.90 -0.72; N 1.14 -3.02 -0.38; Al -1.91 2.34 -1.23; Al -0.70 -3.09 -0.83; N 2.59 2.24 0.45"}, "cell 3": {"from_its_crystal_eV": 2.38, "charge_correction_in_that_eV": 1.48, "film's_bonds_changed": {"broken": {"Al–N": 3}, "made": {"Al–N": 3}}, "neighbours_Å": "N 1.94, N 1.97, N 2.16, N 2.20, N 2.23", "guest's_Bader_charge_e": 1.64, "cell's_moment_μB": 2.0, "guest's_Hirshfeld_moment_μB": 1.72, "highest_filled_level": {"over_the_film's_valence_edge_eV": -0.45, "share_on_the_guest": 0.69}, "lowest_empty_level": {"over_the_film's_valence_edge_eV": 1.07, "share_on_the_guest": 0.68}, "atoms_within_3.6_Å_of_the_guest_xyz": "N -1.26 1.39 0.48; N -0.49 -1.58 1.08; N 1.70 0.48 -1.23; N 1.24 0.67 1.69; N -0.69 -1.26 -1.71; Al 1.22 -1.22 -2.07; Al -1.88 -1.93 -0.27; Al 2.10 1.67 0.40; Al 0.02 2.09 1.73; Al 0.82 -0.94 2.52; Al -1.78 2.11 -1.16; Al 0.80 -3.02 0.81; Al -2.09 -1.45 2.22; N 1.07 3.19 0.51; Al 1.39 1.90 -2.46; N 1.65 -2.84 -0.93; N -0.33 2.74 -2.19; Al -2.10 -0.72 -2.76; Al -2.83 1.42 1.63"}}}, "+4": {"mean_from_its_crystal_eV": {"r²SCAN": 3.3, "r²SCAN+rVV10": 3.14, "PBEsol": 2.88}, "mean_from_the_free_atom_eV": {"r²SCAN": -1.35, "r²SCAN+rVV10": -1.77, "PBEsol": -3.09, "HSE06": -1.64, "DD-PBE0": -1.71}, "r²SCAN_lowest_sites": {"cell 1": {"from_its_crystal_eV": 3.2, "charge_correction_in_that_eV": 2.66, "film's_bonds_changed": {"broken": {"Al–N": 5}, "made": {"Al–N": 2}}, "neighbours_Å": "N 1.74, N 1.88, N 2.18, N 2.20, N 2.31, Al 2.62", "guest's_Bader_charge_e": 1.81, "cell's_moment_μB": 1.0, "guest's_Hirshfeld_moment_μB": 0.93, "highest_filled_level": {"over_the_film's_valence_edge_eV": -1.06, "share_on_the_guest": 0.65}, "lowest_empty_level": {"over_the_film's_valence_edge_eV": 0.67, "share_on_the_guest": 0.62}, "atoms_within_3.6_Å_of_the_guest_xyz": "N -1.43 -0.04 -1.00; N 0.92 -1.39 -0.87; N 1.42 1.36 -0.95; N 0.10 1.35 1.74; N 0.34 -1.48 1.75; Al 0.41 2.57 0.30; Al 1.32 0.05 2.37; Al 1.89 -1.93 0.63; Al 1.75 -0.33 -2.14; N 2.71 -0.36 1.14; Al -2.51 1.44 -0.77; Al -1.13 -2.52 1.18; Al -1.11 -0.62 -2.75; N -1.32 2.85 -0.33; Al 3.02 1.21 0.19; Al 0.14 -2.90 -1.57; Al -2.64 0.27 2.11; N -2.68 -1.60 1.73"}, "cell 2": {"from_its_crystal_eV": 2.71, "charge_correction_in_that_eV": 2.28, "film's_bonds_changed": {"broken": {"Al–N": 8}, "made": {"Al–N": 8}}, "neighbours_Å": "N 1.84, N 1.89, N 1.91, N 1.97, N 2.60", "guest's_Bader_charge_e": 1.85, "cell's_moment_μB": 1.0, "guest's_Hirshfeld_moment_μB": 0.9, "highest_filled_level": {"over_the_film's_valence_edge_eV": -1.12, "share_on_the_guest": 0.68}, "lowest_empty_level": {"over_the_film's_valence_edge_eV": 0.06, "share_on_the_guest": 0.68}, "atoms_within_3.6_Å_of_the_guest_xyz": "N 1.07 -0.56 1.39; N -0.07 1.58 -1.03; N -0.58 -1.28 -1.29; N -1.72 -0.03 0.96; N 2.18 -0.30 -1.38; Al -2.31 -0.67 -1.05; Al 1.07 0.89 -2.29; Al -0.48 -0.91 2.48; Al 1.77 1.28 1.64; Al 1.18 -1.77 -1.83; N 0.09 2.22 1.94; Al -1.73 1.91 1.56; Al 2.03 -2.18 1.06; Al -1.83 2.30 -1.32; Al 1.35 2.86 -0.80; Al -0.61 -3.13 -0.91; N 1.22 -3.07 -0.47; N 2.69 2.20 0.36; N -3.07 0.90 -1.64"}, "cell 3": {"from_its_crystal_eV": 3.98, "charge_correction_in_that_eV": 2.63, "film's_bonds_changed": {"broken": {"Al–N": 4}, "made": {"Al–N": 3}}, "neighbours_Å": "N 1.79, N 1.97, N 2.07, N 2.13, N 2.18", "guest's_Bader_charge_e": 1.85, "cell's_moment_μB": 1.0, "guest's_Hirshfeld_moment_μB": 0.95, "highest_filled_level": {"over_the_film's_valence_edge_eV": -1.49, "share_on_the_guest": 0.67}, "lowest_empty_level": {"over_the_film's_valence_edge_eV": -0.18, "share_on_the_guest": 0.66}, "atoms_within_3.6_Å_of_the_guest_xyz": "N -1.21 1.27 0.38; N -0.43 -1.60 1.05; N 1.23 0.56 1.56; N -0.62 -1.21 -1.64; N 1.73 0.46 -1.24; Al 0.07 2.03 1.74; Al -1.83 -1.98 -0.28; Al 2.14 1.64 0.35; Al 1.29 -1.24 -2.08; Al 0.87 -1.02 2.51; Al -1.75 2.11 -1.24; Al 0.86 -3.08 0.79; Al -2.01 -1.47 2.21; N 1.07 3.12 0.51; Al 1.46 1.88 -2.48; N 1.67 -2.89 -0.97; Al -2.03 -0.74 -2.77; N -0.28 2.71 -2.22; N -2.11 0.22 2.80; Al -2.81 1.40 1.64"}}}}, "doubts": ["The cells are too small for a higher charge, which may be stabler.", "Some of these results are doubtful; see the notes after them."], "notes_on_the_results": {"doubts": ["At charge 0 in cell 2, in r²SCAN, r²SCAN+rVV10, PBEsol, HSE06 and DD-PBE0, much of the spin lies in the film, away from the guest.", "At charge +2, the cells' sites rank quite differently in PBEsol than in r²SCAN, so the mean there is probably too high, and its levels unsure."]}, "run_times": ["the guest's starting places, by geometry alone, 3 runs: 6 to 8 s each on 4 vCPUs (AMD EPYC 9755).", "relaxations with a learned potential, and not DFT, 30 runs (109 atoms): 4 to 15 s each on one shared H100.", "relaxations at each charge, in r²SCAN at the searches' cutoff, in our DFT code, 3 runs (109 atoms): 167 to 245 s each on one H100.", "single points in r²SCAN, then r²SCAN+rVV10, then PBEsol, with the search for lower states, in our DFT code, 18 runs (108 to 109 atoms): 38 to 351 s each on 8 vCPUs (AMD EPYC, AMD EPYC 9755).", "single points in HSE06, then DD-PBE0, with the search for lower states, in our DFT code, 3 runs (108 atoms): 12 to 17 s each on one H200.", "relaxations of the film with the guest taken out, in r²SCAN at the searches' cutoff, in our DFT code, 5 runs (108 atoms): 127 to 440 s each on 4 vCPUs (AMD EPYC 9755).", "single points in r²SCAN, with the search for lower states, in our DFT code, 5 runs (108 atoms): 85 to 187 s each on 8 vCPUs (AMD EPYC 9755).", "single points in HSE06, then DD-PBE0, with the search for lower states, in our DFT code, 15 runs (109 atoms): 23 to 37 s each on one H100.", "relaxations at each charge, in r²SCAN at the searches' cutoff, in our DFT code, 6 runs (109 atoms): 146 to 855 s each on 4 vCPUs (AMD EPYC 9755).", "the free atom in r²SCAN, in our DFT code (1 atoms): 92 s on 8 vCPUs (AMD EPYC).", "the free atom in r²SCAN+rVV10, in our DFT code (1 atoms): 97 s on 8 vCPUs (AMD EPYC).", "the free atom in PBEsol, in our DFT code (1 atoms): 85 s on 8 vCPUs (AMD EPYC).", "the free atom in HSE06, in our DFT code (1 atoms): 114 s on 8 vCPUs (AMD EPYC).", "the free atom in DD-PBE0, in our DFT code (1 atoms): 277 s on 8 vCPUs (AMD EPYC 9755).", "the guest's own crystal, relaxed in r²SCAN, in our DFT code (1 atoms): 15 s on 8 vCPUs (AMD EPYC).", "the guest's own crystal, relaxed in r²SCAN+rVV10, in our DFT code (1 atoms): 14 s on 8 vCPUs (AMD EPYC).", "the guest's own crystal, relaxed in PBEsol, in our DFT code (1 atoms): 9 s on 8 vCPUs (AMD EPYC)."]}